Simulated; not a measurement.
{"formula": "Hf2NbIr", "space_group": "P4/mmm", "property": "orbital make-up of the electronic states", "method": {"name": "r²SCAN, with Löwdin's projections of the states", "program": "our DFT code", "known_error": "In our tests on 61 crystals, our DFT code and VASP agreed within 0.05 eV on a centre and 1 point on a share nine times in ten, but another choice of orbitals often changes a share by 10 to 60% of itself, and typically moves a centre by 0.1 eV, or by 0.3 for an early metal's d and 0.7 for a metal's p."}, "notes": ["Our DFT code projects the states on free atoms' orbitals, made orthogonal by Löwdin's method, and our own script averages over energy, so counts and shares are approximate.", "A shell's centre is the mean energy of the middle 80% of its filled states, over all its element's atoms, and its marks are the means around their 10% and 90% points. Its count includes its share of the bonds, so a formally empty shell has one too.", "Energies are from the Fermi level, and states are counted down to −12 eV, or −17 for Hf 5d and Nb 4d. A shell may have gaps between its marks, so its centre is a mean and needn't be a level. Weight in a distant band can pull a mark far out, and the centre too.", "Densities of states are of both spins, and are converged to about 5%, except beside narrow peaks and in dips. Those at the Fermi level are averaged over about 0.1 eV, so beside a steep edge they take in its tail.", "The rest of the states lies in shells that aren't named, such as most elements' outer s, or in no orbital, as between the atoms. Most metals' empty p shells aren't projected on, so their neighbours' counts and shares take in part of that weight.", "These states are calculated without spin–orbit coupling, which would split Hf 5d and Ir 5d."], "caution": "The crystal's structure or ground state is in some doubt; see the notes after the results.", "structure": {"cell": {"a": 3.281, "c": 6.884}, "sites": [["Hf", "2g", 0, 0, 0.2646], ["Nb", "1c", 0.5, 0.5, 0], ["Ir", "1d", 0.5, 0.5, 0.5]], "relaxed_in": "r²SCAN", "starting_structure": "a calculated one from the Alexandria database"}, "values": {"filled_shells": {"Hf 5d": {"electrons_per_atom": 3.0, "centre_eV": -2.36, "lower_mark_eV": -4.7, "upper_mark_eV": -0.4}, "Nb 4d": {"electrons_per_atom": 4.3, "centre_eV": -1.53, "lower_mark_eV": -3.5, "upper_mark_eV": -0.4}, "Ir 5d": {"electrons_per_atom": 7.9, "centre_eV": -3.38, "lower_mark_eV": -4.8, "upper_mark_eV": -1.5}}, "states_at_the_fermi_level_per_eV_per_atom": 0.94, "mean_states_per_eV_per_atom_in_ranges_from_the_fermi_level": {"−1.5 to 0 eV": 1.0, "−0.3 to 0 eV": 0.96, "0 to 0.3 eV": 0.83, "0 to 1.5 eV": 0.69}, "shares_at_the_fermi_level_percent": {"Hf 5d": 41, "Nb 4d": 29, "Ir 5d": 16, "the rest": 14}, "states_at_the_fermi_level_per_eV_per_atom_of_its_element": {"Hf 5d": 0.77, "Nb 4d": 1.08, "Ir 5d": 0.61}}, "ground_state": {"method": "r²SCAN", "program": "our DFT code", "energy_above_hull_meV_per_atom": 97, "magnetic_order": "antiferromagnetic", "kind_of_order_is_decided_in_this_method": false}, "notes_on_the_results": {"notes": ["Within 1.5 eV of the Fermi level the density of states, per eV and atom and averaged over about 0.1 eV, is highest (1.22) at −1.25 eV. Within 1.5 eV of the Fermi level it is lowest (0.58) at +0.35 eV.", "The remaining notes are on the crystal's structure and ground state.", "The magnetic order is undecided, since the lowest states are too close to rank with confidence. Only some starts reach its moments, and DFT often gives such a metal moments that the real one lacks, so this one's may not be real."]}, "run_times": {"this_property": ["Our DFT code, r²SCAN single point with density of states (8 atoms, 320 k-points, 1,960-point k-mesh for the density of states, spin-polarised): 33 s on 16 vCPUs (AMD EPYC)."]}}